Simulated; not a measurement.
{"formula": "LiTaTeO6", "space_group": "R3", "property": "refractive index and optical absorption", "method": {"name": "r²SCAN by independent particles, moved to HSE06's gap, without excitons, local fields, phonons or spin–orbit coupling", "program": "dft", "known_error": "In our tests on 54 crystals with direct gaps over 1.2 eV, it missed the refractive index measured below the gap by 3% on average, while Abbe numbers were about a quarter too high, and absorption near the edge was often only half the measured."}, "notes": ["If p, d or f levels of Te form a band edge, spin–orbit coupling mixes them, which can brighten a weak or forbidden transition, though not one that parity forbids.", "The onsets share the error of HSE06's gap. In our tests on 35 oxides of early transition metals to which it gave over 4 eV, HSE06's gap was always wider than the measured one, mostly an edge of absorption, by 1.0 eV on average.", "Coordinates of k are in the reciprocal axes of the conventional cell.", "The remaining notes are on the crystal's structure and ground state.", "In a wide-gap oxide of Ti, V, Nb, Ta, Mo or W, the gap in r²SCAN is typically 0 to 15% below the measured edge of absorption, by our tests."], "structure": {"cell": {"a": 5.124, "c": 13.428}, "sites": [["Li", "3a", 0, 0, 0], ["Ta", "3a", 0, 0, 0.28], ["Te", "3a", 0, 0, 0.7807], ["O", "9b", 0.0137, 0.4064, 0.536], ["O", "9b", 0.0458, 0.7065, 0.3691]], "relaxed_in": "r²SCAN", "starting_structure": "a calculated one, made by putting other elements into a structure from the Materials Project or the Crystallography Open Database and relaxing it with the learned potential PET-OMat"}, "values": {"refractive_index_at_long_wavelengths": 2.01, "electronic_permittivity": 4.05, "refractive_index_at_589_nm": 2.06, "refractive_index_at_589_nm_by_polarisation": {"across c": 2.05, "along c": 2.07}, "birefringence_at_long_wavelengths": 0.013, "birefringence_at_589_nm": 0.017, "abbe_number": 31, "onset_of_direct_absorption_at_1_per_μm_eV": 4.69, "onset_above_band_gap_eV": 0.39, "onset_of_direct_absorption_at_10_per_μm_eV": 5.23, "direct_absorption_at_589_nm_per_μm": 0, "efficiency_of_an_ideal_solar_cell_0.5_μm_thick_by_direct_absorption_percent": 0.0}, "ground_state": {"method": "r²SCAN", "program": "dft", "energy_above_hull_meV_per_atom": 0, "magnetic_order": "none"}, "notes_on_the_results": {"notes": ["Every transition is moved up by 1.07 eV, which makes the least direct gap 4.61 eV, as in HSE06. The band gap in HSE06 is 4.30 eV, and without phonons nothing is absorbed between the two.", "The transition across r²SCAN's least direct gap, at the zone-boundary point k = (0, 0.5, 1), is weak: its Kane energy 2|p|²/m is 0.10 eV, as a mean over polarisations (0.12 across c and 0.07 along c). The first transition at that point whose mean Kane energy is 1 eV or more lies 2.36 eV higher.", "The polarisations' onsets lie close together: their spread, from where one reaches 1 per μm to where all do, is 0.01 eV.", "Up to 12 eV, the mean ε₂, smoothed by 0.1 eV, has a peak of 6.6 at 7.1 eV."]}, "run_times": {"this_property": ["HSE06 single point with band energies (9 atoms, 4×4×4 k-mesh, bands at 1 k-point): 12 s on 16 vCPUs (AMD EPYC).", "r²SCAN single point with independent-particle optics (9 atoms, 196 k-points, 64 bands, k·p interpolation between the k-points): 27 s on 4 vCPUs (AMD EPYC).", "r²SCAN single point with independent-particle optics (9 atoms, 196 k-points, 1 k-point for the optics, 20 empty bands): 12 s on 4 vCPUs (AMD EPYC).", "Together these used 5.8 vCPU-minutes."]}}